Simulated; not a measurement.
{"film": "amorphous InGaZnO₄ of low density (4.75 g/cm³)", "defect": "an oxygen vacancy", "method": "Plane-wave PAW DFT in VASP 6.6.1, with the potentials In_d, Ga_d_GW, Zn, O and H, at 450 eV, in a periodic amorphous cell of about 72 metal atoms, made self-consistent at the one k-point (¼, ¼, ¼). Each run begins with a rough one in PBEsol, which in a charged cell gives a BRMIX warning, as it starts from neutral atoms. Every run is a single point at a structure that r²SCAN relaxed in our DFT code, in a cell that a learned potential had quenched. A defect's structure is a minimum from a search about one site. It needn't be the lowest there, nor its charge the stable one. The cell has one defect for about 100 O, and a uniform background cancels any charge. Its O are matched to the perfect film's by the least movement, which also names any vacant site, and a distance from the defect is from the nearest of that site and its H. r²SCAN and LAK are meta-GGAs, and HSE06 is a screened hybrid. A quadrupole coupling, as NMR sees it, is C_Q = eQV_zz/h, where V_zz is the largest principal value in size of the electric field gradient at the nucleus, with the atoms at rest and no spin. η is that tensor's asymmetry, from 0 to 1, and near 1 the sign of C_Q means little. Q is 2.85783 for ²H, −25.58 for ¹⁷O, 772 for ¹¹⁵In, 107 for ⁷¹Ga and 122 for ⁶⁷Zn, in mb (Pyykkö, Mol. Phys. 116, 1328, 2018), the last good to 8%. The cores are frozen, so their polarisation is left out. The atoms described are any H, any hydroxyl's O, the nearest metal to any H on metal and, where electrons are trapped, the nearby metal or pair of metals whose spheres gain most s electrons in r²SCAN. Beside an H, those must also match the metals that hold the electrons in our DFT code. If that leaves no O or no metal, the most changed one is added, which is that within 4 Å whose 1s level the defect moves most, up or down. In, Ga and Zn count as bonded to O within 2.65, 2.35 and 2.5 Å, and to H within 2.45, 2.2 and 2.25, and H to O within 1.3.", "film's_making": "The film is modelled by 8 cubic, periodic and stoichiometric cells of 168 atoms, with no surface and no hydrogen of their own. A learned potential cooled each from a melt, at 10 K/ps from 1,900 to 700 K, in a swollen box that it then released, which left it less dense, with wider voids. r²SCAN relaxed the cells to zero pressure, though a cube keeps a shear stress of about 1 GPa, and aged them: it put a vacancy (neutral, and +2) or a proton at each O, or a hydride beside each metal atom, relaxed, undid that and relaxed again, and kept any form that was over 0.04 eV lower with no O–O or metal–metal bond. A wider search can still find lower ones. A sputtered or ALD film isn't made so, and its structure may differ.", "known_errors": "Against PySCF's r²SCAN with all electrons in 11 small molecules, the gradients at In, Ga and Zn were on average 10 to 12% too small with the usual potentials, and 2 to 4% with semicore ones, which free the next s and p shells. With either they were about 4% too small at O, and 3% too large at H. In four cells of amorphous InGaZnO₄, semicore potentials raised In's by 10%, Ga's by 9% and Zn's by 4%. No value here is corrected for that. In five defects' cells with the usual potentials, a cutoff of 600 eV or four k-points moved an element's in r²SCAN by under 1% on average. No larger cell was tried, and no second code has repeated a film.", "lab_check": "Against seven measured couplings of Zn, Ga and O in crystalline oxides and hydroxides, r²SCAN's median miss was 20%, which misses our bar of 15%, LAK's 20% and HSE06's 18%. r²SCAN's were 20 to 26% too small at three Ga, 43% at the one Zn, and up to 17% too large at three O. With semicore potentials, which we tried afterwards, its median miss was 18%. We found none at In or H, or in a film.", "series": "Quadrupole couplings: oxygen vacancies in amorphous InGaZnO₄ of low density (4.75 g/cm³)", "cell": {"name": "cell 2, site 107", "atoms_with_no_defect": "In24 Ga24 Zn24 O96", "side_Å": 13.91, "film's_density_g/cm³": 4.75}, "charge": "0", "metals_about_the_vacant_site_in_the_perfect_film": "InZn2", "atoms_within_4_Å_of_the_defect_or_described_below,_by_their_numbers_in_this_cell,_xyz_in_Å": "the vacant site: 0.00 0.00 0.00; In 7: -0.92 1.26 1.23; Zn 67: 1.58 1.22 0.86; Zn 64: -0.77 -2.44 0.06; O 111: 0.33 -2.28 1.62; O 112: -2.52 1.33 -0.16; O 140: 2.52 -1.55 -0.19; O 115: -2.18 -1.72 1.19; Ga 29: 2.07 -1.73 1.57; O 105: -0.94 0.09 3.10; Ga 33: -1.10 -1.64 2.67; O 150: 2.99 1.50 -0.31; O 136: 2.64 -0.01 2.11; O 84: 1.07 -1.15 -3.05; O 151: -1.07 -2.88 -1.67; Ga 44: 2.43 -1.75 -2.02", "about_this_form": ["The film doesn't go back once this defect is undone, so its changes include a lasting rearrangement."], "nuclei": [{"nucleus": "¹⁷O of atom 84", "is": "the most changed O within 4 Å", "neighbours_(and_how_many_O_each_metal_has)": "Ga at 1.81 Å (4 O), In at 2.04 Å (4 O), Zn at 2.40 Å (5 O)", "from_the_defect_Å": 3.43, "in_the_perfect_film": "Ga at 1.85 Å (4 O), Zn at 2.01 Å (3 O), In at 2.06 Å (4 O)", "moved_from_there_Å": 0.74, "in_the_perfect_film_in_r²SCAN": {"C_Q_MHz": 4.37, "η": 0.65}, "C_Q_MHz": {"r²SCAN": 4.71, "LAK": 4.28, "HSE06": 4.98}, "η": {"r²SCAN": 0.88, "LAK": 0.88, "HSE06": 0.89}}, {"nucleus": "¹¹⁵In of atom 7", "is": "a metal with a share of the trapped electrons", "neighbours": "O at 2.11, 2.13 and 2.21 Å; nearest metal Zn at 2.53 Å", "from_the_defect_Å": 1.99, "in_the_perfect_film": "O at 2.03, 2.07, 2.10, 2.22 and 2.23 Å; nearest metal Ga at 2.92 Å", "moved_from_there_Å": 0.81, "s_electrons_gained_in_r²SCAN": 0.14, "in_the_perfect_film_in_r²SCAN": {"C_Q_MHz": 411, "η": 0.36}, "C_Q_MHz": {"r²SCAN": -445, "LAK": -436, "HSE06": -471}, "η": {"r²SCAN": 0.9, "LAK": 0.9, "HSE06": 0.89}}, {"nucleus": "⁶⁷Zn of atom 67", "is": "a metal with a share of the trapped electrons", "neighbours": "O at 1.85 and 2.05 Å; nearest metal In at 2.53 Å", "from_the_defect_Å": 2.18, "in_the_perfect_film": "O at 1.83, 1.85 and 2.01 Å; nearest metal Ga at 2.89 Å", "moved_from_there_Å": 2.0, "s_electrons_gained_in_r²SCAN": 0.08, "in_the_perfect_film_in_r²SCAN": {"C_Q_MHz": 51.0, "η": 0.59}, "C_Q_MHz": {"r²SCAN": 46.3, "LAK": 46.4, "HSE06": 47.2}, "η": {"r²SCAN": 0.86, "LAK": 0.85, "HSE06": 0.91}}], "other_atoms_within_4_Å": {"columns": "the atom (and its neighbours), its distance from the defect in Å, C_Q in MHz in the perfect film in r²SCAN, the same here in r²SCAN, LAK and HSE06, and η here in r²SCAN", "rows": ["Zn 64 (3 O, was 4 O) 2.56 31.5 47.0 47.4 48.5 0.79", "O 111 (Ga2Zn) 2.82 4.24 4.45 4.11 4.56 0.31", "O 112 (In2Zn) 2.85 2.97 4.87 4.41 5.10 0.50", "O 140 (InGa2) 2.97 -4.90 -5.13 -4.81 -5.31 0.74", "O 115 (GaZn2, was InGaZn2) 3.02 1.97 3.94 3.62 4.08 0.22", "Ga 29 (4 O) 3.12 23.6 20.4 20.3 21.1 0.34", "O 105 (In2Ga) 3.25 -3.47 3.64 3.27 3.75 0.90", "Ga 33 (4 O) 3.32 16.3 18.4 18.5 19.2 0.48", "O 150 (InZn2) 3.36 5.76 4.11 3.70 4.34 0.35", "O 136 (Ga2Zn, was InGa2) 3.38 4.49 4.20 3.90 4.37 0.95", "O 151 (InZn2) 3.49 6.26 6.09 5.50 6.25 0.10", "Ga 44 (4 O) 3.61 -11.3 19.2 19.0 20.0 0.68"]}, "run_times": ["r²SCAN ground state, with core levels and field gradients, in VASP, 2 runs (167 to 168 atoms): 542 to 594 s each on 16 vCPUs (Intel Xeon).", "LAK ground state, with core levels and field gradients, in VASP (167 atoms): 1,141 s on 16 vCPUs (AMD EPYC).", "HSE06 ground state, with core levels and field gradients, in VASP (167 atoms): 2,283 s on 16 vCPUs (Intel Xeon)."]}